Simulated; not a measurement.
{"formula": "C19H16FeOS", "space_group": "P1", "property": "effective masses", "method": {"name": "r²SCAN+rVV10 without spin–orbit coupling or phonons, as the bare bands' conductivity masses, averaged over each edge's carriers at 300 K", "program": "The DFT code and BoltzTraP2 26.3.1"}, "notes": ["A carrier's mass is the harmonic mean over directions.", "The distance to the next band is the least at one k-point, among the states within 0.1 eV of the edge.", "A density-of-states mass gives the effective density of states at 300 K, and can lie under the conductivity mass where a band isn't parabolic.", "Values are capped at 50 mₑ. A heavier mass is only rough, and the interpolation's noise can make it far too light.", "Coordinates of k are in the reciprocal axes of the conventional cell.", "The remaining notes are on the crystal's structure and ground state.", "In a crystal of molecules, the gap in r²SCAN+rVV10 was typically 35 to 45% narrower than by G₀W₀ in our tests."], "values": {"electron_mass_mₑ": 7.7, "electron_masses_by_direction_mₑ": {"at 2° from a": 4.3, "at 11° from the normal to the ab plane": 6.8, "normal to the ac plane": "over 50"}, "electron_density_of_states_mass_mₑ": 6.4, "effective_density_of_conduction_states_at_300_K_per_cm3": 4e+20, "conduction_bottom_at": "zone-boundary point k = (0.5, 0, 0)", "distance_to_the_next_conduction_band_eV": 0.05, "hole_mass_mₑ": "over 50", "hole_masses_by_direction_mₑ": {"at 12° from a": "over 50", "at 9° from the normal to the ab plane": "over 50", "at 16° from [110]": "over 50"}, "hole_density_of_states_mass_mₑ": 21, "effective_density_of_valence_states_at_300_K_per_cm3": 2.4e+21, "valence_top_at": "zone-boundary point k = (0.5, 0, 0)", "distance_to_the_next_valence_band_eV": 0.01}, "structure": {"cell": {"a": 7.379, "b": 9.562, "c": 11.251, "alpha": 96.63, "beta": 103.26, "gamma": 109.25}, "sites": [["Fe", "1a", -0.0061, -0.0018, -0.0028], ["Fe", "1a", 0.287, 0.5421, 0.5981], ["H", "1a", 0.0506, 0.6987, 0.6554], ["H", "1a", 0.0943, 0.3533, 0.3637], ["H", "1a", 0.1308, 0.2775, 0.1582], ["H", "1a", 0.1517, 0.2773, 0.6859], ["H", "1a", 0.1372, 0.6497, 0.3925], ["H", "1a", 0.1661, 0.7332, 0.075], ["H", "1a", 0.1821, 0.9724, 0.6544], ["H", "1a", 0.2068, 0.6147, 0.181], ["H", "1a", 0.3113, 0.2043, 0.9357], ["H", "1a", 0.3328, 0.936, 0.9781], ["H", "1a", 0.4014, 0.7903, 0.1912], ["H", "1a", 0.4133, 0.7672, 0.8154], ["H", "1a", 0.4366, 0.3378, 0.4945], ["H", "1a", 0.4777, 0.1524, 0.1467], ["H", "1a", 0.5043, 0.8143, 0.5451], ["H", "1a", 0.4919, 0.603, 0.2744], ["H", "1a", 0.5446, 0.0653, 0.7514], ["H", "1a", 0.6268, 0.4131, 0.7109], ["H", "1a", 0.6144, 0.8509, 0.0247], ["H", "1a", 0.6913, 0.6228, 0.61], ["H", "1a", 0.7197, 0.8506, 0.7644], ["H", "1a", 0.7608, 0.5098, 0.3441], ["H", "1a", 0.7231, 0.8498, 0.4057], ["H", "1a", 0.7825, 0.1486, 0.6262], ["H", "1a", 0.7386, 0.15, 0.0233], ["H", "1a", 0.9218, 0.4234, 0.1946], ["H", "1a", 0.8941, 0.7776, 0.4918], ["H", "1a", 0.8789, 0.9509, 0.558], ["H", "1a", 0.8836, 0.3958, 0.5742], ["H", "1a", 0.9233, 0.7952, 0.1604], ["H", "1a", 0.933, 0.1524, 0.8086], ["H", "1a", 0.9677, 0.7188, 0.8716], ["C", "1a", 0.0089, 0.8376, 0.8693], ["C", "1a", 0.0272, 0.4574, 0.6423], ["C", "1a", 0.033, 0.1603, 0.1427], ["C", "1a", 0.0948, 0.0438, 0.1875], ["C", "1a", 0.1154, 0.6179, 0.6846], ["C", "1a", 0.1675, 0.395, 0.7001], ["C", "1a", 0.1913, 0.0945, 0.9033], ["C", "1a", 0.2025, 0.9529, 0.9251], ["C", "1a", 0.2056, 0.0048, 0.4714], ["C", "1a", 0.2273, 0.4494, 0.4153], ["C", "1a", 0.2498, 0.6054, 0.4313], ["C", "1a", 0.2762, 0.6939, 0.1273], ["C", "1a", 0.2816, 0.0081, 0.5972], ["C", "1a", 0.2942, 0.0704, 0.2699], ["C", "1a", 0.3087, 0.6546, 0.7687], ["C", "1a", 0.3374, 0.0542, 0.3982], ["C", "1a", 0.3422, 0.5172, 0.7795], ["C", "1a", 0.4092, 0.4409, 0.486], ["C", "1a", 0.4454, 0.6931, 0.5123], ["C", "1a", 0.4663, 0.127, 0.2362], ["C", "1a", 0.4869, 0.5678, 0.0811], ["C", "1a", 0.4889, 0.0611, 0.6525], ["C", "1a", 0.5165, 0.4962, 0.8582], ["C", "1a", 0.5437, 0.5914, 0.5462], ["C", "1a", 0.5448, 0.103, 0.457], ["C", "1a", 0.557, 0.5654, 0.2062], ["C", "1a", 0.5699, 0.5137, 0.9924], ["C", "1a", 0.6225, 0.1079, 0.5836], ["C", "1a", 0.637, 0.44, 0.8086], ["C", "1a", 0.7124, 0.5131, 0.2462], ["C", "1a", 0.7295, 0.4653, 0.0377], ["C", "1a", 0.7613, 0.9347, 0.0727], ["C", "1a", 0.8022, 0.4643, 0.1636], ["C", "1a", 0.8269, 0.0928, 0.0724], ["C", "1a", 0.8699, 0.8803, 0.4715], ["C", "1a", 0.8776, 0.9075, 0.8119], ["C", "1a", 0.9259, 0.9045, 0.1429], ["C", "1a", 0.9903, 0.0663, 0.8336], ["O", "1a", 0.0091, 0.9585, 0.4111], ["O", "1a", 0.3424, 0.6219, 0.037], ["S", "1a", 0.6812, 0.1602, 0.3531], ["S", "1a", 0.816, 0.4074, 0.9173]], "relaxed_in": "r²SCAN+rVV10", "starting_structure": "a measured one from the Crystallography Open Database"}, "ground_state": {"method": "r²SCAN+rVV10", "program": "dft", "energy_above_hull_meV_per_atom": 226, "magnetic_order": "none"}, "notes_on_the_results": {"notes": ["Electrons, whose edge lies at the zone-boundary point k = (0.5, 0, 0): 4.26 mₑ at 2° from a, 6.84 at 11° from the normal to the ab plane and 130 normal to the ac plane, with a harmonic mean of 7.73. Their density-of-states mass, with all bands and valleys, is 6.36 mₑ. At the edge's own wavevector, the next band lies 0.22 eV higher. Among the states within 0.1 eV of the edge, that vertical distance falls to about 0.05 eV.", "Holes, whose edge lies at the zone-boundary point k = (0.5, 0, 0): 94 mₑ at 12° from a, 140 at 9° from the normal to the ab plane and 350 at 16° from [110], with a harmonic mean of 140. Their density-of-states mass, with all bands and valleys, is 20.8 mₑ. At the edge's own wavevector, the next band lies 0.03 eV lower. Among the states within 0.1 eV of the edge, that vertical distance falls to about 0.01 eV."], "on_the_method": {"known_error": "We have no test on crystals of molecules or on bands as narrow as its electrons' and holes', whose masses depend strongly on the functional, and whose real carriers often hop as small polarons."}}, "run_times": {"this_property": ["r²SCAN+rVV10 single point with band energies, 4 runs (76 atoms, 18 k-points): from 37 s (bands at 46 k-points) to 3.5 min (bands at 320 k-points) on 16 vCPUs (AMD EPYC), summing to 8.8 min.", "BoltzTraP2, band interpolation and Boltzmann transport (76 atoms, 9 bands, 194 irreducible k-points): 2 s on 4 vCPUs (Intel Xeon).", "Together these used 2.3 vCPU-hours."]}}